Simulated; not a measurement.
{"formula": "MgMo2O7", "space_group": "P2_1/c", "property": "lattice thermal conductivity", "of": {"temperature_K": 300}, "method": {"name": "the phonons' Boltzmann equation with three-phonon, four-phonon and isotope scattering, and wave-like tunnelling between branches, on forces from r²SCAN", "program": "The DFT code, and phono3py 4.13, with our own scripts for the force constants, the four-phonon rates and the isotopes' scattering", "known_error": "In our test of r²SCAN near 300 K on 44 crystals that are bonded in three dimensions, it lay typically 13% above single crystals' measured values and 50% above polycrystals', and one in ten was off by a factor of 2. Our first tests had four-phonon rates from the quartic constants alone. With this record's method, on r²SCAN's or r²SCAN+rVV10's forces from the DFT code, 68 crystals' conductivities near 300 K lay a median of 12% above their measured values, and missed them by a factor of 1.3 on average. Most of those have no molecular ion."}, "notes": ["The conductivity is a mean over directions, for the perfect lattice as it is at 0 K, whether or not that survives to this temperature.", "The force constants were fitted to the forces in 70 randomly displaced supercells, with Born charges found by perturbation theory with r²SCAN.", "The strongest bonds set the cubic forces' share, which says little of a loosely held atom.", "The carriers' medians are weighted by the heat that each mode carries, and that of the free path needn't be the product of the other two. These medians follow whichever modes still carry the heat, so more scattering can raise them.", "The carriers' speed along a direction is only its part that way, and the figures that name no direction are of the mean.", "Branches are counted from the lowest at each wavevector.", "The phonons' mesh has 105 wavevectors, and a listed mode's share of the heat is that of all its equivalent wavevectors together. The modes nearest Γ also stand for the longer waves that the mesh misses, so their shares, and those of the lowest frequencies, depend on the mesh.", "Tunnelling between branches is in the conductivity, and is left out of the shares of the heat and of the medians.", "The grains' walls are taken to scatter every phonon. The values by axis within one grain have the bulk crystal's tunnelling.", "An element's sites are numbered in the order in which the structure lists them.", "Wavevectors q are in the reciprocal axes of the conventional cell.", "The remaining notes are on the crystal's structure and ground state.", "In a wide-gap oxide of Ti, V, Nb, Ta, Mo or W, the gap in r²SCAN is typically 0 to 15% below the measured edge of absorption, by our tests."], "structure": {"cell": {"a": 8.139, "b": 5.708, "c": 15.038, "beta": 114.98}, "sites": [["Mg", "4e", 0.0145, 0.1271, 0.41], ["Mo", "4e", 0.2469, 0.626, 0.3633], ["Mo", "4e", 0.2914, 0.1341, 0.1276], ["O", "4e", 0.1102, 0.6133, 0.2388], ["O", "4e", 0.1392, 0.1341, 0.5651], ["O", "4e", 0.1767, 0.6301, 0.5966], ["O", "4e", 0.1945, 0.1088, 0.9216], ["O", "4e", 0.1975, 0.6194, 0.909], ["O", "4e", 0.3533, 0.1754, 0.2495], ["O", "4e", 0.4929, 0.6273, 0.3907]], "relaxed_in": "r²SCAN", "starting_structure": "a measured one from the Crystallography Open Database"}, "values": {"conductivity_W_per_m_K": 1.5, "conductivity_by_axis_W_per_m_K": {"a": 1.8, "b": 1.8, "c": 1.0}, "principal_conductivities_W_per_m_K": [0.84, 1.8, 1.8], "isotopically_pure_conductivity_W_per_m_K": 1.5, "conductivity_in_100_nm_grains_W_per_m_K": 1.4, "conductivity_by_axis_within_one_100_nm_grain_W_per_m_K": {"a": 1.7, "b": 1.6, "c": 0.94}, "frequency_below_which_heat_is_carried_in_100_nm_grains_cm-1": {"50%": 56, "90%": 293}, "percent_of_heat_by_the_lowest_three_branches_in_100_nm_grains": 39, "lattice_thermal_diffusivity_mm2_per_s": 0.77, "isochoric_heat_capacity_MJ_per_m3_K": 1.91, "heat_carriers": {"median_free_path_nm": 5.1, "median_speed_km_per_s": 2.0, "median_lifetime_ps": 2.9, "percent_of_heat_capacity_that_carries_half_the_heat": 2.0}, "heat_carriers_along_the_best_direction": {"median_speed_km_per_s": 1.5, "median_lifetime_ps": 2.0, "percent_of_heat_capacity_that_carries_half_the_heat": 2.3}, "heat_carriers_along_the_worst_direction": {"median_speed_km_per_s": 1.2, "median_lifetime_ps": 5.6, "percent_of_heat_capacity_that_carries_half_the_heat": 0.36}, "frequency_below_which_heat_is_carried_cm-1": {"50%": 51, "90%": 271}, "percent_of_heat_by_frequency_cm-1": {"0 to 50": 49, "50 to 100": 20, "100 to 150": 7, "150 to 200": 5, "200 to 250": 6, "250 to 300": 5, "300 to 350": 3, "350 to 400": 1, "over 400": 5}, "percent_of_heat_by_branch": {"1": 15, "2": 22, "3": 7, "4": 4, "5": 4, "6": 2, "7 to 120": 45}, "modes_that_carry_the_most_heat": [{"branch": 2, "at": "q = (0, 1/7, 0)", "equivalent_wavevectors": 2, "frequency_cm-1": 23, "speed_km_per_s": 3.0, "lifetime_ps": 18, "percent_of_heat": 3.9}, {"branch": 2, "at": "q = (1/5, 1/7, 0)", "equivalent_wavevectors": 4, "frequency_cm-1": 33, "speed_km_per_s": 2.5, "lifetime_ps": 13, "percent_of_heat": 3.4}, {"branch": 2, "at": "q = (0, 1/7, 1/3)", "equivalent_wavevectors": 4, "frequency_cm-1": 27, "speed_km_per_s": 2.9, "lifetime_ps": 10, "percent_of_heat": 3.4}, {"branch": 2, "at": "q = (1/5, 1/7, −1/3)", "equivalent_wavevectors": 4, "frequency_cm-1": 32, "speed_km_per_s": 2.4, "lifetime_ps": 10, "percent_of_heat": 2.3}, {"branch": 2, "at": "q = (0, 0, 1/3)", "equivalent_wavevectors": 2, "frequency_cm-1": 16, "speed_km_per_s": 2.0, "lifetime_ps": 22, "percent_of_heat": 2.0}, {"branch": 1, "at": "q = (0, 1/7, 0)", "equivalent_wavevectors": 2, "frequency_cm-1": 14, "speed_km_per_s": 1.9, "lifetime_ps": 21, "percent_of_heat": 1.9}, {"branch": 2, "at": "q = (1/5, 0, 0)", "equivalent_wavevectors": 2, "frequency_cm-1": 19, "speed_km_per_s": 2.0, "lifetime_ps": 18, "percent_of_heat": 1.8}, {"branch": 3, "at": "q = (0, 1/7, 0)", "equivalent_wavevectors": 2, "frequency_cm-1": 38, "speed_km_per_s": 3.4, "lifetime_ps": 6.0, "percent_of_heat": 1.7}], "heat_capacity_weighted_anharmonic_linewidth_percent_of_frequency": 3.6, "cubic_forces_at_classical_thermal_displacements_percent_of_harmonic": 14, "four_phonon_percent_of_heat_carrying_phonons_scattering": 10, "tunnelling_percent_of_conductivity": 31}, "ground_state": {"method": "r²SCAN", "program": "dft", "energy_above_hull_meV_per_atom": 6, "magnetic_order": "none"}, "notes_on_the_results": {"notes": ["The isotopes' scattering is by Tamura's formula, with each atom's density of modes from our own sum over 8,333 wavevectors, in place of phono3py's widths.", "The four-phonon rates are our own sum of the golden rule. Beside the quartic constants, their amplitude has the cubic ones in second order, which cancel much of the quartic term where stiff bonds swing.", "Resonances, which the three-phonon rates already count, are subtracted from the four-phonon ones, and a rate that then falls below zero is set to zero.", "The direction of the lowest principal value lies 1° from the normal to a and b.", "The conductivity along c may not be converged, since the mesh of phonons has no more wavevectors along c than the coarser one that checks it.", "The conductivity would be 8% higher without four-phonon scattering, and 1% lower in the relaxation-time approximation.", "Our own correction for the longest sound waves, which phono3py's mesh samples poorly, gives 10% of the conductivity.", "Tunnelling isn't calculated again for the mean values without four-phonon scattering, with one isotope of each element and in grains, but is held at 0.46 W/(m K).", "By the fitted force constants, the lowest optical mode at Γ is 30 cm⁻¹, moving the atoms mostly along b, with 57% of its kinetic energy on Mo (44% on Mo2 and 13% on Mo1) and 37% on O (14% on O6); and the lowest mode of the waves that double the cell, at q = (0, 0, 1/2), is 19 cm⁻¹, moving the atoms mostly along b, with 57% of its kinetic energy on Mo (35% on Mo2 and 22% on Mo1) and 36% on O. Under 40 cm⁻¹ the fit can be off by tens of cm⁻¹, and can hide a weak instability.", "A separate calculation of its harmonic spectrum, by frozen waves, found no imaginary mode at its own wavevectors."]}, "run_times": {"this_property": ["Drawing of randomly displaced supercells: 6 s on 4 vCPUs (AMD EPYC).", "r²SCAN single point, 74 runs: from 12 s (120 atoms, 2 k-points) to 60 s (200 atoms, 4 k-points) on 16 vCPUs (AMD EPYC), summing to 33 min.", "r²SCAN DFPT permittivity and Born charges with their ground state (40 atoms, 18 k-points, further k-points of its own for the field's response): 35 s on 16 vCPUs (AMD EPYC).", "phono3py and our own script, phonon Boltzmann transport with three-phonon scattering and randomly sampled four-phonon processes, after a fit of force constants to given forces (40 atoms, 105 three-phonon q-points): 19 min on 16 vCPUs (AMD EPYC).", "Together these used 14 vCPU-hours."]}}